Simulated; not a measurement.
{"formula": "Y2ScAg3", "space_group": "P4/mmm", "property": "relaxed structure and formation energy", "method": {"name": "r²SCAN", "program": "dft", "known_error": "On alloys and other crystals with few anions or none in our tests, it missed measured formation enthalpies by 0.05 eV per atom and volumes by 1.5% on average. Its competing phases and elements may have used any of our builds. Put on one zero, their energies agreed within 0.13 meV per atom in nine of ten, but about one magnetic run in fifty ended in another state."}, "notes": ["A learned potential took the relaxation's first steps, and DFT finished it. No distortion of lower symmetry was looked for, except any that an order of spins or orbitals brings, so the crystal may be unstable against one.", "The hull is built from a list of measured and predicted phases of these elements, in the same method. Most of those were relaxed by a learned potential and then loosely by DFT, which in a few left the potential's cell as it was.", "In our tests the cohesive energies of 22 transition metals missed by 0.4 eV per atom on average, and a compound carries its elements' errors in proportion.", "The states at the Fermi level are averaged over about 0.1 eV.", "A label such as Ag1 counts that element's sites, in the structure's order.", "The formation energy is relative to hcp Y (ferromagnetic in r²SCAN, unlike the real metal; the moments lower that metal by about 40 meV per Y atom), hcp Sc (ferromagnetic in r²SCAN, unlike the real metal; the moments lower that metal by about 40 meV per Sc atom) and fcc Ag.", "Our list of phases has no other structure of this formula, so none was compared."], "structure": {"cell": {"a": 3.554, "c": 10.67}, "sites": [["Y", "2g", 0, 0, 0.3268], ["Sc", "1a", 0, 0, 0], ["Ag", "1d", 0.5, 0.5, 0.5], ["Ag", "2h", 0.5, 0.5, 0.1478]], "relaxed_in": "r²SCAN", "before_relaxation": {"source": "a calculated one from the Alexandria database", "space_group": "P4/mmm", "cell": {"a": 3.555, "c": 10.85}, "sites": [["Y", "2g", 0, 0, 0.3268], ["Sc", "1a", 0, 0, 0], ["Ag", "1d", 0.5, 0.5, 0.5], ["Ag", "2h", 0.5, 0.5, 0.1488]]}}, "values": {"formation_energy_eV_per_atom": -0.295, "energy_above_hull_meV_per_atom": 10, "cohesive_energy_eV_per_atom": 3.77, "band_gap_eV": 0.0, "states_at_fermi_level_per_eV_per_atom": 0.6, "unenhanced_sommerfeld_coefficient_mJ_per_K2_per_mol_of_atoms": 1.41, "density_g_per_cm3": 6.73, "volume_Å3_per_atom": 22.47, "magnetic_order": "none", "dimensions_of_bonding": 3, "is_polar": false, "nearest_neighbours_Å": {"Sc–Ag": 2.97, "Y–Ag": 3.12}, "neighbours": {"Y": "8 Ag (4 at 3.12 and 4 at 3.16 Å), 1 Sc at 3.49 Å and 5 Y (4 at 3.55 and 1 at 3.70 Å)", "Sc": "8 Ag at 2.97 Å, 2 Y at 3.49 Å and 4 Sc at 3.55 Å", "Ag1": "8 Y at 3.12 Å and 4 Ag at 3.55 Å", "Ag2": "4 Sc at 2.97 Å, 5 Ag (1 at 3.15 and 4 at 3.55 Å) and 4 Y at 3.16 Å"}, "lowest_mixture_of_other_formulas": [{"formula": "YAg", "space_group": "Pm-3m", "share_of_atoms": 0.667, "formation_energy_eV_per_atom": -0.323, "structure_is_from": "the Materials Project"}, {"formula": "ScAg", "space_group": "Pm-3m", "share_of_atoms": 0.333, "formation_energy_eV_per_atom": -0.266, "structure_is_from": "the Materials Project"}], "energy_above_that_mixture_meV_per_atom": 10}, "notes_on_the_results": {"notes": ["The relaxed crystal is itself among the listed phases, one from Alexandria.", "No lower state came from starting with parallel or opposed spins."]}, "run_times": {"relaxation_and_ground_state": ["The learned potential PET-MAD, first guess at the structure, which DFT may not use (6 atoms): 10 s on 4 vCPUs (AMD EPYC).", "r²SCAN single point, 10 runs: from 6 s (6 atoms, 256 k-points, light settings) to 27 s (12 atoms, 128 k-points, spin-polarised, light settings) on 4 vCPUs (AMD EPYC), summing to 2.5 min.", "r²SCAN relaxation (6 atoms, 288 k-points, 5 steps): 14 s on 4 vCPUs (AMD EPYC).", "r²SCAN single point with band energies (6 atoms, 324 k-points, bands at 175 k-points): 16 s on 4 vCPUs (AMD EPYC).", "Together these used 13 vCPU-minutes."]}}